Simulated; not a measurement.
{"material": "amorphous Be₀.₇Si₀.₃O₁.₃ on monolayer WS₂", "family": "amorphous insulators on monolayer channels", "design": {"channel": "WS2", "host": "Be", "guest": "Si", "share": 0.3, "nitrogen": 0}, "what": "one periodic stack of amorphous Be₀.₇Si₀.₃O₁.₃ and monolayer WS₂, with two interfaces", "formula": "Be45W12H8O87S24Si19", "method": "A stack is periodic, with one perfect trigonal prismatic sheet of 12 formula units between the two faces of a film of the insulator. The film was melted and quenched alone by the learned potential PET-MAD, with every mass set to 25 u, and four hydrogens on each face, which extra anions balance (two H₂O in an oxide). Restraints kept it within 21 Å, the anions apart, and each hydrogen on an anion near its face. That potential, with D3's dispersion, laid the sheet on the film and set the stack's height. Then r²SCAN+rVV10 relaxed its atoms for up to about eight steps at Γ, and r²SCAN at one other k-point lined up the sheet and the film's middle by the potentials at their atoms. The insulator's edges are medians over 6 cells of the glass alone, which PET-MAD quenched and r²SCAN relaxed. They are from PBE0 with 1/ε∞ of exact exchange, in one snapshot of PET-MAD's zero-point and 300 K vibrations. The sheet is cut from the 2H crystal, as r²SCAN+rVV10 relaxes that. Its edges are the free sheet's in HSE06, each moved as spin–orbit coupling moves r²SCAN's. The code is our DFT code, but for the crystal, the spin–orbit shifts and the glass's ε∞, which are VASP's.", "check_against_measurements": {"summary": "This method failed its check, against 20 barriers for holes by photoemission on MoS₂ and WS₂ of one or more layers. A change of insulator was 1.31 eV off (root mean square), where 0.5 was allowed and predicting no change gives 1.28. The values were 1.0 eV off, and the worst, one each of TiO₂ and ZnO, 2.5 eV. Three changes of channel on silica were 0.95 eV off, against 0.57. Six conduction edges by internal photoemission were from 0.4 eV too low to 1.4 eV too high. These figures are from before hydrogen was tethered to the anions in the melt. The channel's gap, which the barrier for electrons subtracts, is unchecked, as are the density, the permittivity and the bonds.", "properties": {}}, "caveats": ["The barriers rest on the dipoles of the film's faces, which the potential and the assumed amount of hydrogen set, and the standard errors leave that out. The potential feels no long-range field, and nothing keeps a film unpolarised. So a stack's barriers are for the film's middle, between faces whose own can differ by 2 eV. An insulator that is grown on a sheet may meet it quite differently, and its screening of the sheet's gap isn't included.", "A stack has a gap if r²SCAN gives it over 0.3 eV at its one k-point. The others are averaged in, and the mean is unsound if they are the majority.", "By our own rule, a cell is partly crystallised if its cations' strongest Bragg peak is over half a perfect crystal's. Glassy ones have 0.15 to 0.4 of it, and some lie between.", "The hybrid's gaps of these glasses can miss those of real films by about 2 eV either way. Silica's is 9.9 eV against a measured 8.9 (Afanas'ev and Stesmans, 2000).", "The quick quench leaves defects in some films, such as molecules of water, or silicon with under four anions."], "this_stack": {"electron_barrier_ev": 2.115, "hole_barrier_ev": 4.35, "r2scan_gap_at_one_k_point_ev": 2.472}, "mean_of_all_stacks": {"electron_barrier_ev": 2.734, "hole_barrier_ev": 3.732, "percent_with_a_gap": 100.0}, "partly_crystallised": false, "strongest_bragg_peak_of_the_cations": 0.16, "closest_pair_across_without_hydrogen": {"atoms": "S–O", "angstrom": 2.94}, "hydrogens_on_no_anion": 0, "oxygens_with_two_or_more_hydrogens": 1, "silicons_with_under_four_anions": 0, "quench_ps": 15.0, "structure_from_learned_potential": {"lattice_angstrom": [[10.97, 0.0, 0.0], [-5.485, 9.5, 0.0], [0.0, 0.0, 25.792]], "sites_fractional": [["W", 0.163, 0.6633, 0.0527], ["S", 0.826, 0.3292, 0.993], ["S", 0.8284, 0.3303, 0.1136], ["W", 0.3271, 0.9963, 0.0527], ["S", 0.9944, 0.6634, 0.9934], ["S", 0.9941, 0.6635, 0.1119], ["W", 0.16, 0.1629, 0.0526], ["S", 0.8268, 0.8299, 0.9922], ["S", 0.8273, 0.83, 0.1134], ["W", 0.3273, 0.4965, 0.0527], ["S", 0.9927, 0.1626, 0.9922], ["S", 0.9933, 0.1633, 0.1132], ["W", 0.494, 0.8298, 0.0533], ["S", 0.1607, 0.4966, 0.9919], ["S", 0.1605, 0.4966, 0.1133], ["W", 0.4935, 0.329, 0.0533], ["S", 0.1606, 0.9964, 0.9921], ["S", 0.1605, 0.9967, 0.1133], ["W", 0.6605, 0.6628, 0.0529], ["S", 0.3277, 0.3294, 0.9922], ["S", 0.3268, 0.3295, 0.1133], ["W", 0.8264, 0.9961, 0.0529], ["S", 0.4942, 0.6636, 0.9924], ["S", 0.4939, 0.6627, 0.1136], ["W", 0.6603, 0.1631, 0.0537], ["S", 0.3282, 0.8301, 0.9925], ["S", 0.3271, 0.8305, 0.1136], ["W", 0.8256, 0.4946, 0.0533], ["S", 0.4945, 0.1632, 0.9927], ["S", 0.4931, 0.1628, 0.1138], ["W", 0.9937, 0.8316, 0.0527], ["S", 0.6596, 0.4952, 0.9927], ["S", 0.6603, 0.4956, 0.1138], ["W", 0.9942, 0.3302, 0.0527], ["S", 0.6599, 0.9971, 0.9928], ["S", 0.6608, 0.9971, 0.1141], ["O", 0.7248, 0.0154, 0.8714], ["Be", 0.8508, 0.1539, 0.657], ["O", 0.9385, 0.1115, 0.6156], ["O", 0.3857, 0.7056, 0.3168], ["O", 0.1396, 0.7017, 0.4938], ["O", 0.7128, 0.0557, 0.6945], ["Be", 0.7917, 0.194, 0.7335], ["O", 0.3193, 0.2534, 0.4202], ["O", 0.3824, 0.0579, 0.4086], ["O", 0.141, 0.3525, 0.4973], ["O", 0.3292, 0.9809, 0.8883], ["Be", 0.6858, 0.2788, 0.6641], ["O", 0.2734, 0.3116, 0.7871], ["O", 0.0465, 0.9807, 0.7449], ["O", 0.3341, 0.4711, 0.3685], ["Be", 0.9781, 0.6603, 0.8437], ["Si", 0.9918, 0.633, 0.2729], ["Be", 0.9181, 0.1549, 0.3894], ["O", 0.8553, 0.4927, 0.2577], ["O", 0.8031, 0.6985, 0.6327], ["O", 0.9999, 0.5227, 0.6583], ["Be", 0.6834, 0.4372, 0.4205], ["Be", 0.0821, 0.5433, 0.3534], ["Be", 0.7498, 0.1115, 0.4773], ["O", 0.4949, 0.7284, 0.4086], ["O", 0.6512, 0.9247, 0.4827], ["O", 0.1582, 0.1094, 0.5606], ["O", 0.6645, 0.3077, 0.3918], ["O", 0.6904, 0.417, 0.6355], ["Be", 0.581, 0.535, 0.501], ["Be", 0.7325, 0.8636, 0.5208], ["O", 0.4177, 0.4542, 0.4886], ["Si", 0.6971, 0.5518, 0.6635], ["Si", 0.796, 0.2884, 0.568], ["O", 0.6017, 0.1225, 0.4689], ["Be", 0.5873, 0.8403, 0.6213], ["O", 0.1197, 0.6064, 0.2973], ["Be", 0.2465, 0.5219, 0.6113], ["O", 0.7368, 0.5543, 0.7234], ["O", 0.5294, 0.1537, 0.6668], ["Be", 0.5374, 0.3978, 0.8379], ["O", 0.1328, 0.0043, 0.4633], ["O", 0.6126, 0.5323, 0.5614], ["O", 0.8458, 0.5836, 0.8855], ["Be", 0.273, 0.741, 0.3054], ["Be", 0.604, 0.3801, 0.5821], ["O", 0.5003, 0.3217, 0.7318], ["O", 0.7668, 0.2541, 0.3081], ["Si", 0.3262, 0.1466, 0.5619], ["Si", 0.7423, 0.1662, 0.8529], ["Si", 0.7506, 0.9698, 0.8127], ["Si", 0.152, 0.0027, 0.6987], ["O", 0.3323, 0.4787, 0.5765], ["O", 0.3915, 0.0404, 0.7872], ["Si", 0.4292, 0.0981, 0.8464], ["O", 0.2007, 0.6221, 0.5851], ["O", 0.2386, 0.2143, 0.3249], ["Be", 0.4995, 0.6185, 0.6926], ["O", 0.6747, 0.705, 0.4802], ["Be", 0.5707, 0.2418, 0.4957], ["Be", 0.528, 0.9607, 0.4915], ["Be", 0.2802, 0.7212, 0.523], ["O", 0.9021, 0.9855, 0.5243], ["Be", 0.9188, 0.6272, 0.3778], ["O", 0.4936, 0.5079, 0.8365], ["O", 0.0087, 0.7943, 0.8197], ["O", 0.2253, 0.9086, 0.708], ["Be", 0.3538, 0.3252, 0.7331], ["Be", 0.5993, 0.8903, 0.7201], ["O", 0.6658, 0.8053, 0.5769], ["O", 0.6723, 0.4122, 0.8134], ["O", 0.6306, 0.8621, 0.7767], ["O", 0.0173, 0.7091, 0.585], ["Be", 0.4236, 0.3276, 0.4661], ["Be", 0.4357, 0.1976, 0.6913], ["Be", 0.9654, 0.7883, 0.6231], ["O", 0.7877, 0.5963, 0.411], ["O", 0.9311, 0.4467, 0.5597], ["O", 0.0812, 0.7657, 0.4062], ["O", 0.4151, 0.2408, 0.85], ["O", 0.974, 0.72, 0.3224], ["O", 0.6738, 0.2504, 0.2111], ["O", 0.262, 0.7642, 0.7839], ["Be", 0.0414, 0.2821, 0.4532], ["O", 0.056, 0.9464, 0.6442], ["O", 0.1498, 0.0625, 0.8401], ["O", 0.5942, 0.3992, 0.47], ["O", 0.3344, 0.0215, 0.5878], ["Be", 0.791, 0.3517, 0.3566], ["O", 0.2707, 0.8721, 0.3278], ["Be", 0.7647, 0.3328, 0.2553], ["Si", 0.3658, 0.6332, 0.3728], ["O", 0.5676, 0.7707, 0.6768], ["Be", 0.5494, 0.0215, 0.6688], ["O", 0.5271, 0.9398, 0.6154], ["Be", 0.154, 0.6872, 0.4355], ["O", 0.5906, 0.1509, 0.8601], ["O", 0.8818, 0.1882, 0.4431], ["O", 0.2762, 0.1698, 0.6937], ["Be", 0.5888, 0.7744, 0.4537], ["Si", 0.058, 0.4328, 0.6931], ["O", 0.5406, 0.535, 0.6512], ["Be", 0.0246, 0.7143, 0.5224], ["O", 0.7368, 0.3116, 0.7266], ["Be", 0.6851, 0.6817, 0.5897], ["O", 0.8083, 0.167, 0.5363], ["Si", 0.6667, 0.3979, 0.7522], ["O", 0.4007, 0.8815, 0.5248], ["O", 0.0865, 0.2602, 0.3949], ["Be", 0.8856, 0.092, 0.5595], ["O", 0.4136, 0.5131, 0.7361], ["O", 0.6551, 0.2918, 0.5486], ["Be", 0.1215, 0.8163, 0.3484], ["O", 0.7843, 0.2441, 0.6276], ["O", 0.9315, 0.4865, 0.3703], ["Si", 0.3715, 0.4865, 0.7981], ["O", 0.8172, 0.0682, 0.3487], ["O", 0.8591, 0.3124, 0.8775], ["Si", 0.6942, 0.0832, 0.3218], ["O", 0.7875, 0.1408, 0.7929], ["Si", 0.2951, 0.4779, 0.5129], ["Be", 0.0607, 0.8484, 0.452], ["O", 0.8811, 0.9469, 0.8193], ["Be", 0.4207, 0.9479, 0.5794], ["Be", 0.2658, 0.2055, 0.8283], ["O", 0.4629, 0.9135, 0.716], ["O", 0.192, 0.4504, 0.6619], ["Si", 0.1712, 0.6003, 0.7988], ["O", 0.9368, 0.7567, 0.4898], ["O", 0.0692, 0.7495, 0.2277], ["Be", 0.394, 0.9837, 0.3606], ["Be", 0.049, 0.066, 0.609], ["Si", 0.0379, 0.5723, 0.5989], ["Be", 0.0569, 0.0276, 0.5109], ["O", 0.6334, 0.9913, 0.2688], ["Be", 0.2918, 0.0998, 0.4424], ["O", 0.0943, 0.5069, 0.7486], ["Be", 0.7994, 0.6884, 0.4581], ["Be", 0.4559, 0.4549, 0.5958], ["O", 0.9436, 0.2679, 0.7023], ["Si", 0.2465, 0.3025, 0.3767], ["Si", 0.0223, 0.9421, 0.8071], ["O", 0.279, 0.5509, 0.8205], ["O", 0.3904, 0.1805, 0.501], ["O", 0.5593, 0.0431, 0.3601], ["O", 0.3333, 0.6316, 0.497], ["O", 0.4302, 0.2981, 0.5908], ["Be", 0.5578, 0.1434, 0.4078], ["O", 0.2067, 0.6119, 0.3948], ["Si", 0.3366, 0.903, 0.7491], ["O", 0.0511, 0.5737, 0.8402], ["H", 0.6298, 0.1501, 0.2144], ["H", 0.1971, 0.2262, 0.294], ["H", 0.0413, 0.7188, 0.1924], ["H", 0.5729, 0.8917, 0.2752], ["H", 0.8795, 0.5939, 0.9211], ["H", 0.9359, 0.3927, 0.8592], ["H", 0.7966, 0.4833, 0.8774], ["H", 0.2328, 0.9601, 0.8843]]}, "structure_after_r2scan": {"lattice_angstrom": [[10.97, 0.0, 0.0], [-5.485, 9.5, 0.0], [0.0, 0.0, 25.792]], "sites_fractional": [["W", 0.1456, 0.6977, 0.0514], ["S", 0.8112, 0.3658, 0.99], ["S", 0.812, 0.3663, 0.1117], ["W", 0.3115, 0.0312, 0.051], ["S", 0.9801, 0.6992, 0.9904], ["S", 0.977, 0.6985, 0.1108], ["W", 0.1447, 0.1981, 0.0506], ["S", 0.8112, 0.8654, 0.9895], ["S", 0.8113, 0.865, 0.1114], ["W", 0.3116, 0.5314, 0.0508], ["S", 0.9779, 0.1983, 0.9898], ["S", 0.9779, 0.1984, 0.1115], ["W", 0.4783, 0.8647, 0.0512], ["S", 0.145, 0.5318, 0.99], ["S", 0.1448, 0.5305, 0.112], ["W", 0.4779, 0.3644, 0.0507], ["S", 0.1457, 0.0319, 0.9896], ["S", 0.1447, 0.0318, 0.1116], ["W", 0.6449, 0.6984, 0.0505], ["S", 0.3114, 0.3648, 0.9898], ["S", 0.3112, 0.3644, 0.1115], ["W", 0.8113, 0.0317, 0.0507], ["S", 0.478, 0.6986, 0.9898], ["S", 0.4785, 0.6977, 0.1117], ["W", 0.645, 0.1991, 0.0513], ["S", 0.3112, 0.863, 0.9909], ["S", 0.3119, 0.865, 0.1123], ["W", 0.8107, 0.5313, 0.0506], ["S", 0.478, 0.1975, 0.99], ["S", 0.4781, 0.1982, 0.112], ["W", 0.9783, 0.8663, 0.0505], ["S", 0.6439, 0.5309, 0.9897], ["S", 0.6444, 0.5315, 0.1115], ["W", 0.9779, 0.3653, 0.0507], ["S", 0.6441, 0.032, 0.9904], ["S", 0.6452, 0.0321, 0.1118], ["O", 0.7183, 0.0007, 0.8713], ["Be", 0.8556, 0.1497, 0.6582], ["O", 0.9447, 0.1087, 0.6165], ["O", 0.3912, 0.697, 0.3177], ["O", 0.1444, 0.6969, 0.4941], ["O", 0.7161, 0.0505, 0.6952], ["Be", 0.794, 0.1871, 0.7349], ["O", 0.3229, 0.2452, 0.4208], ["O", 0.3846, 0.0474, 0.4092], ["O", 0.1443, 0.3443, 0.499], ["O", 0.3329, 0.9746, 0.8855], ["Be", 0.6894, 0.2738, 0.6654], ["O", 0.2754, 0.3073, 0.7874], ["O", 0.0463, 0.9735, 0.7449], ["O", 0.3382, 0.4641, 0.3701], ["Be", 0.9881, 0.6598, 0.8475], ["Si", 0.9941, 0.6118, 0.2728], ["Be", 0.9224, 0.1452, 0.3919], ["O", 0.857, 0.4684, 0.2612], ["O", 0.8073, 0.6931, 0.633], ["O", 0.003, 0.5182, 0.6597], ["Be", 0.6856, 0.4275, 0.4198], ["Be", 0.0862, 0.5294, 0.3545], ["Be", 0.7551, 0.1089, 0.4778], ["O", 0.4985, 0.7223, 0.4099], ["O", 0.6578, 0.9196, 0.4828], ["O", 0.1633, 0.1046, 0.5613], ["O", 0.6665, 0.2974, 0.3915], ["O", 0.6949, 0.4121, 0.6365], ["Be", 0.5846, 0.5282, 0.5013], ["Be", 0.7391, 0.8605, 0.5212], ["O", 0.4205, 0.446, 0.4899], ["Si", 0.7013, 0.5471, 0.6643], ["Si", 0.8004, 0.2837, 0.5691], ["O", 0.6061, 0.1165, 0.4697], ["Be", 0.5922, 0.8355, 0.6211], ["O", 0.1247, 0.5913, 0.2984], ["Be", 0.2511, 0.5176, 0.6129], ["O", 0.7409, 0.5502, 0.7243], ["O", 0.5334, 0.1488, 0.6678], ["Be", 0.5344, 0.3898, 0.8392], ["O", 0.1361, 0.9956, 0.4641], ["O", 0.617, 0.5264, 0.5617], ["O", 0.8445, 0.5774, 0.8818], ["Be", 0.2766, 0.7292, 0.3053], ["Be", 0.6084, 0.3744, 0.583], ["O", 0.5035, 0.3177, 0.7326], ["O", 0.7754, 0.2339, 0.3118], ["Si", 0.3311, 0.1409, 0.5626], ["Si", 0.7445, 0.1555, 0.854], ["Si", 0.7481, 0.9576, 0.8131], ["Si", 0.1542, 0.9965, 0.6996], ["O", 0.3361, 0.4731, 0.5779], ["O", 0.3994, 0.0394, 0.7851], ["Si", 0.4341, 0.094, 0.845], ["O", 0.2051, 0.6172, 0.5865], ["O", 0.2434, 0.2096, 0.3252], ["Be", 0.5034, 0.6136, 0.693], ["O", 0.6792, 0.6972, 0.4798], ["Be", 0.5749, 0.2357, 0.4963], ["Be", 0.5332, 0.9542, 0.4913], ["Be", 0.2846, 0.7157, 0.523], ["O", 0.9079, 0.9815, 0.5251], ["Be", 0.9204, 0.6137, 0.3771], ["O", 0.4958, 0.5027, 0.8371], ["O", 0.012, 0.7869, 0.819], ["O", 0.2265, 0.9013, 0.7086], ["Be", 0.3567, 0.3218, 0.7337], ["Be", 0.6018, 0.8838, 0.7199], ["O", 0.6703, 0.7997, 0.5766], ["O", 0.6725, 0.4099, 0.8144], ["O", 0.6294, 0.8512, 0.7761], ["O", 0.0214, 0.7035, 0.5856], ["Be", 0.427, 0.3203, 0.4667], ["Be", 0.4389, 0.1915, 0.6929], ["Be", 0.9701, 0.7831, 0.6237], ["O", 0.7903, 0.5864, 0.4103], ["O", 0.9359, 0.4417, 0.5609], ["O", 0.0838, 0.7573, 0.4061], ["O", 0.4152, 0.2337, 0.849], ["O", 0.9773, 0.7027, 0.3216], ["O", 0.6971, 0.2197, 0.2123], ["O", 0.2675, 0.7622, 0.7853], ["Be", 0.047, 0.2791, 0.4537], ["O", 0.0598, 0.9411, 0.6446], ["O", 0.1486, 0.0566, 0.8397], ["O", 0.5983, 0.3922, 0.47], ["O", 0.3385, 0.0147, 0.5881], ["Be", 0.796, 0.3376, 0.3577], ["O", 0.2731, 0.8597, 0.3281], ["Be", 0.7755, 0.3078, 0.2571], ["Si", 0.3701, 0.6263, 0.374], ["O", 0.5716, 0.7652, 0.6762], ["Be", 0.5537, 0.0168, 0.6689], ["O", 0.5345, 0.9374, 0.615], ["Be", 0.1568, 0.6802, 0.4354], ["O", 0.5962, 0.1497, 0.8588], ["O", 0.8869, 0.1886, 0.4439], ["O", 0.2793, 0.1633, 0.6945], ["Be", 0.5964, 0.7693, 0.4536], ["Si", 0.0616, 0.4292, 0.6951], ["O", 0.5444, 0.5289, 0.652], ["Be", 0.028, 0.7069, 0.5229], ["O", 0.7395, 0.3067, 0.7284], ["Be", 0.69, 0.6763, 0.5895], ["O", 0.8126, 0.162, 0.5374], ["Si", 0.6694, 0.394, 0.7529], ["O", 0.4061, 0.8754, 0.5248], ["O", 0.0908, 0.2517, 0.3963], ["Be", 0.892, 0.089, 0.5603], ["O", 0.4177, 0.5091, 0.7367], ["O", 0.6598, 0.2868, 0.5494], ["Be", 0.123, 0.8044, 0.3477], ["O", 0.7887, 0.2401, 0.6287], ["O", 0.936, 0.474, 0.3722], ["Si", 0.3744, 0.4825, 0.7986], ["O", 0.817, 0.0448, 0.3549], ["O", 0.8688, 0.294, 0.88], ["Si", 0.6981, 0.0627, 0.3256], ["O", 0.7878, 0.1299, 0.7935], ["Si", 0.2985, 0.4708, 0.5143], ["Be", 0.0636, 0.8394, 0.4521], ["O", 0.8786, 0.9344, 0.8197], ["Be", 0.426, 0.9426, 0.5793], ["Be", 0.265, 0.1992, 0.8284], ["O", 0.464, 0.9052, 0.7148], ["O", 0.195, 0.4458, 0.6634], ["Si", 0.1762, 0.5983, 0.8008], ["O", 0.9389, 0.7468, 0.4898], ["O", 0.0725, 0.7224, 0.2264], ["Be", 0.3961, 0.9706, 0.3616], ["Be", 0.0552, 0.0626, 0.6103], ["Si", 0.0424, 0.5673, 0.6003], ["Be", 0.0626, 0.0231, 0.5114], ["O", 0.6382, 0.9677, 0.2736], ["Be", 0.2947, 0.0909, 0.4425], ["O", 0.0979, 0.5053, 0.7503], ["Be", 0.8025, 0.6788, 0.4572], ["Be", 0.4592, 0.4484, 0.5968], ["O", 0.9471, 0.2639, 0.7041], ["Si", 0.2508, 0.2954, 0.3772], ["Si", 0.0221, 0.9337, 0.8073], ["O", 0.2845, 0.5486, 0.8211], ["O", 0.3948, 0.1742, 0.5018], ["O", 0.5615, 0.0291, 0.3623], ["O", 0.3358, 0.6236, 0.4979], ["O", 0.4345, 0.292, 0.5918], ["Be", 0.5606, 0.134, 0.4079], ["O", 0.2108, 0.6043, 0.3959], ["Si", 0.3404, 0.8977, 0.7491], ["O", 0.0601, 0.5725, 0.8436], ["H", 0.6522, 0.1199, 0.2177], ["H", 0.2287, 0.2385, 0.2919], ["H", 0.0277, 0.7096, 0.193], ["H", 0.5727, 0.869, 0.2805], ["H", 0.8473, 0.5151, 0.9081], ["H", 0.9399, 0.3797, 0.8627], ["H", 0.775, 0.5134, 0.855], ["H", 0.2379, 0.9595, 0.8839]]}, "definitions": "The barrier for holes is the channel's valence edge less the insulator's, and that for electrons is the insulator's conduction edge less the channel's. By our own rule, the glass's valence edge passes over one filled level for every 20 anions, which in oxides usually puts it 0.2 to 0.7 eV under the highest, and with nitrogen can put it further. Its conduction edge passes over up to as many empty levels that are spread over fewer than ten atoms.", "run_times": ["r²SCAN and HSE06 on the channel in our DFT code, 2 runs (3 to 12 atoms): 22 to 28 s each on 16 vCPUs (AMD EPYC, Intel Xeon).", "melt, quench and vibrations of the glass with PET-MAD, 6 runs (138 atoms): 3,272 to 3,628 s each on 4 vCPUs (AMD EPYC).", "r²SCAN relaxation of the glass in our DFT code, 6 runs (138 atoms): 117 to 315 s each on 16 vCPUs (AMD EPYC).", "levels of the glass in our DFT code, once with HSE06 and twice with dielectric-dependent PBE0, 6 runs (138 atoms): 166 to 280 s each on 16 vCPUs (AMD EPYC, Intel Xeon).", "melt and quench of the film with PET-MAD, 16 runs (159 atoms): 1,668 to 4,202 s each on 4 vCPUs (AMD EPYC, Intel Xeon).", "relaxation of the sheet on the film with PET-MAD and D3, 16 runs (195 atoms): 290 to 954 s each on 4 vCPUs (AMD EPYC, Intel Xeon).", "r²SCAN+rVV10 relaxation of the stack in our DFT code, 16 runs (195 atoms): 58 to 148 s each on 16 vCPUs (AMD EPYC, Intel Xeon)."]}